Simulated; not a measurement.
{"formula": "LaNiSb", "space_group": "F-43m", "property": "phonon spectrum", "method": {"name": "harmonic phonons by finite displacements in r²SCAN", "program": "The DFT code for the forces and phonopy 4.13 for the interpolation, with our own scripts for the force constants and sums", "known_error": "In our tests of r²SCAN on insulators without moments, the highest optical frequency at Γ, without any longitudinal shift, was typically 1.3% from the measured one (91 crystals) and the entropy at 298 K 1.2% (62), with nine in ten within about 6 and 4%, but one soft polar mode was 30% too low."}, "notes": ["The force constants are from frozen waves at 8 distinct wavevectors, on a superlattice that is at least 18 Å across.", "The LO–TO splitting is from Born charges and ε∞ found by perturbation theory with r²SCAN.", "The optical frequencies at Γ are without the shift of the longitudinal modes.", "The sums over the modes are given whether or not the crystal survives to each temperature, and leave out anharmonicity and thermal expansion.", "An instability between the calculated wavevectors could be missed, as could a weak one to a uniform strain.", "The Debye temperature is that of a Debye spectrum with the same mean frequency, and can lie far from the usual one, which rests on the sound waves.", "The dispersion's lines are in the reciprocal axes of the conventional cell, and run from Γ up to the wave that doubles the primitive cell. A point with * is interpolated, which is least sure for the lowest branches, and can make a real mode imaginary. At ζ = 0 the longitudinal modes have their shift for that direction.", "The values leave out spin–orbit coupling."], "caution": "The crystal's structure or ground state is in some doubt; see the notes after the results.", "values": {"has_imaginary_modes": false, "highest_frequency_cm-1": 172, "optical_frequencies_at_gamma_cm-1": [107, 107, 107, 161, 161, 161], "highest_longitudinal_frequency_at_gamma_cm-1": 167, "frequencies_at_zone_boundary_cm-1": {"X": [56, 56, 74, 105, 105, 111, 160, 160, 172], "L": [84, 84, 112, 122, 122, 129, 131, 131, 152]}, "dispersion_cm-1": {"(ζ, 0, 0)": {"ζ = 0": [0, 0, 0, 107, 107, 113, 161, 161, 167], "ζ = 1/4*": [20, 20, 61, 108, 108, 117, 158, 161, 161], "ζ = 1/2": [38, 38, 98, 108, 108, 125, 142, 161, 161], "ζ = 3/4*": [51, 51, 91, 107, 107, 112, 160, 160, 161], "ζ = 1": [56, 56, 74, 105, 105, 111, 160, 160, 172]}, "(ζ, ζ, 0)": {"ζ = 0": [0, 0, 0, 107, 107, 113, 161, 161, 167], "ζ = 1/4*": [31, 55, 69, 109, 109, 120, 152, 159, 161], "ζ = 1/2": [55, 83, 102, 109, 121, 127, 131, 147, 163], "ζ = 3/4*": [68, 72, 82, 104, 110, 116, 149, 156, 170], "ζ = 1": [56, 56, 74, 105, 105, 111, 160, 160, 172]}, "(ζ, ζ, ζ)": {"ζ = 0": [0, 0, 0, 107, 107, 113, 161, 161, 167], "ζ = 1/8*": [30, 30, 42, 108, 108, 116, 159, 159, 165], "ζ = 1/4": [57, 57, 78, 110, 110, 122, 152, 152, 160], "ζ = 3/8*": [77, 77, 103, 114, 114, 127, 141, 141, 155], "ζ = 1/2": [84, 84, 112, 122, 122, 129, 131, 131, 152]}}, "density_of_states": {"bin_width_cm-1": 10, "percent_of_modes": [0, 0, 0, 1, 2, 4, 6, 8, 5, 4, 14, 15, 7, 4, 7, 12, 9, 1]}, "mean_frequency_cm-1": 114, "mean_frequency_by_element_cm-1": {"La": 123, "Ni": 99, "Sb": 120}, "debye_temperature_of_the_mean_frequency_K": 218, "widest_gap_cm-1": 0, "zero_point_energy_meV_per_atom": 21.1, "vibrational_free_energy_meV_per_atom": {"50 K": 20, "100 K": 14, "200 K": -12, "298 K": -50, "600 K": -210, "1000 K": -483}, "vibrational_entropy_J_per_K_mol_atoms": {"50 K": 5.8, "100 K": 16.9, "200 K": 32.1, "298 K": 41.7, "600 K": 58.9, "1000 K": 71.6}, "isochoric_heat_capacity_J_per_K_mol_atoms": {"50 K": 11.4, "100 K": 19.8, "200 K": 23.5, "298 K": 24.3, "600 K": 24.8, "1000 K": 24.9}, "isochoric_specific_heat_at_298_K_J_per_g_K": 0.228, "mean_on_site_force_constant_N_per_m": {"La": 136, "Ni": 35, "Sb": 111}, "rms_displacement_along_one_axis_at_298_K_Å": {"La": 0.081, "Ni": 0.129, "Sb": 0.084}, "rms_displacement_along_one_axis_at_0_K_Å": {"La": 0.034, "Ni": 0.056, "Sb": 0.036}}, "structure": {"cell": {"a": 6.603}, "sites": [["La", "4a", 0, 0, 0], ["Ni", "4c", 0.25, 0.25, 0.25], ["Sb", "4b", 0.5, 0.5, 0.5]], "relaxed_in": "r²SCAN", "starting_structure": "a calculated one from the Open Quantum Materials Database"}, "ground_state": {"method": "r²SCAN", "program": "dft", "energy_above_hull_meV_per_atom": 88, "magnetic_order": "none"}, "notes_on_the_results": {"notes": ["The zone's boundary is listed only where a wave doubles the cell. The softest mode there has 36% of its kinetic energy on Ni, 33% on La and 32% on Sb, and moves the atoms mostly across the wavevector. Ni moves furthest.", "The spectrum has no gap wider than 6 cm⁻¹.", "The remaining notes are on the crystal's structure and ground state.", "Another structure of this formula, one from the Materials Project in space group P6_3/mmc, lies 33 meV per atom below the crystal.", "Without spin–orbit coupling, a narrow gap in r²SCAN of a compound of Sb, Te, Hg or Tl can be too wide as well as too narrow."]}, "run_times": {"this_property": ["r²SCAN single point, 3 runs (3 atoms, 1,024 k-points): 16 to 69 s each on 4 vCPUs (Intel Xeon), summing to 2.6 min.", "r²SCAN single point, 21 runs: from 12 s (6 atoms, 512 k-points) to 1.9 min (12 atoms, 256 k-points) on 16 vCPUs, summing to 16 min.", "r²SCAN DFPT permittivity and Born charges with their ground state (3 atoms, 7×7×7 k-mesh, further k-points of its own for the field's response): 29 s on 4 vCPUs (Intel Xeon).", "phonopy, phonon spectrum and thermal properties from given force constants (3 atoms): 2 s on 4 vCPUs (AMD EPYC).", "phonopy, phonon density of states from given force constants (3 atoms): 2 s on 4 vCPUs (AMD EPYC).", "phonopy, phonon dispersion from given force constants (3 atoms): 2 s on 4 vCPUs (AMD EPYC).", "Together these used 4.6 vCPU-hours."]}}